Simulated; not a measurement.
{"formula": "V3C", "space_group": "Cmcm", "property": "relaxed structure and formation energy", "method": {"name": "r²SCAN", "program": "dft", "known_error": "On alloys and other crystals with few anions or none in our tests, it missed measured formation enthalpies by 0.05 eV per atom and volumes by 1.5% on average. Its competing phases and elements may have used one too. Put on one zero, their energies agreed within 0.13 meV per atom in nine of ten, but about one magnetic run in fifty ended in another state."}, "notes": ["A learned potential took the relaxation's first steps, and DFT finished it. No distortion of lower symmetry was looked for, except any that an order of spins or orbitals brings, so the crystal may be unstable against one.", "The hull is built from a list of measured and predicted phases of these elements, in the same method. Most of those were relaxed by a learned potential and then loosely by DFT, which in a few left the potential's cell as it was.", "In our tests the cohesive energies of 22 transition metals missed by 0.4 eV per atom on average, and a compound carries its elements' errors in proportion.", "The states at the Fermi level are averaged over about 0.1 eV.", "A label such as V1 counts that element's sites, in the structure's order.", "The formation energy is relative to bcc V and graphite."], "structure": {"cell": {"a": 2.979, "b": 8.471, "c": 6.797}, "sites": [["V", "4c", 0, 0.0465, 0.25], ["V", "8f", 0, 0.3498, 0.0568], ["C", "4c", 0, 0.7574, 0.25]], "relaxed_in": "r²SCAN", "before_relaxation": {"source": "a calculated one from the Alexandria database", "space_group": "Cmcm", "cell": {"a": 2.994, "b": 8.516, "c": 6.841}, "sites": [["V", "4c", 0, 0.0475, 0.25], ["V", "8f", 0, 0.3503, 0.0572], ["C", "4c", 0, 0.7572, 0.25]]}}, "values": {"formation_energy_eV_per_atom": -0.4, "energy_above_hull_meV_per_atom": 29, "cohesive_energy_eV_per_atom": 5.81, "band_gap_eV": 0.0, "states_at_fermi_level_per_eV_per_atom": 0.46, "unenhanced_sommerfeld_coefficient_mJ_per_K2_per_mol_of_atoms": 1.08, "density_g_per_cm3": 6.38, "volume_Å3_per_atom": 10.72, "magnetic_order": "none", "dimensions_of_bonding": 3, "is_polar": false, "nearest_neighbours_Å": {"V–C": 2.13}, "neighbours": {"V1": "3 C (2 at 2.33 and 1 at 2.45 Å) and 12 V at 2.59 to 2.98 Å", "V2": "3 C (2 at 2.13 and 1 at 2.27 Å) and 11 V at 2.38 to 2.98 Å", "C": "9 V at 2.13 to 2.45 Å"}, "lowest_mixture_of_other_formulas": [{"formula": "V2C", "space_group": "Pnma", "share_of_atoms": 0.75, "formation_energy_eV_per_atom": -0.572, "structure_is_by_analogy": true}, {"formula": "V", "share_of_atoms": 0.25}], "energy_above_that_mixture_meV_per_atom": 29}, "notes_on_the_results": {"notes": ["The V₂C in the mixture lies 9 meV per atom below a measured form, which is in space group Pbcn (COD 1533881).", "Another structure of this formula, one built by analogy with a form of Cr₃C, in space group Pnma, lies 25 meV per atom above the crystal.", "The relaxed crystal is itself among the listed phases, one from Alexandria.", "No lower state came from starting with parallel or opposed spins."]}, "run_times": {"relaxation_and_ground_state": ["The learned potential PET-OMat, first guess at the structure, which DFT may not use (8 atoms): 7 s on 4 vCPUs (AMD EPYC).", "r²SCAN single point, 10 runs (8 atoms): from 8 s (432 k-points, light settings) to 43 s (432 k-points, spin-polarised, light settings) on 4 vCPUs, summing to 3.1 min.", "r²SCAN single point (16 atoms, 216 k-points, spin-polarised, light settings): 9 s on 16 vCPUs (AMD EPYC).", "r²SCAN relaxation, 2 runs (8 atoms): 9 s (432 k-points, 7 steps) and 11 s (960 k-points, 5 steps) on 16 vCPUs (AMD EPYC).", "r²SCAN single point with band energies (8 atoms, 600 k-points, bands at 426 k-points): 7 s on 16 vCPUs (AMD EPYC).", "Together these used 22 vCPU-minutes."]}}